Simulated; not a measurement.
{"formula": "La3LuSe6", "space_group": "Pnnm", "property": "the band gap in LAK, TASK, mTASK or HLE17, semilocal stand-ins for a hybrid", "method": {"name": "a meta-GGA made for gaps, starting from the crystal as relaxed in r²SCAN+rVV10", "program": "VASP 6.6.1", "settings": {"functional": "TASK"}, "run_in": "TASK", "in_general": "Each meta-GGA is self-consistent on the ground state's structure and magnetic order, without spin–orbit coupling. Against measured gaps, our mean signed errors for s–p semiconductors and for insulators over 4.5 eV were: TASK +0.1 and −0.5 eV, mTASK +0.4 and +0.5, LAK −0.2 and −2.4, HLE17 −0.3 and −1.7, and r²SCAN −0.6 and −2.5. All were low for oxides with empty d shells, and TASK averaged −0.7 in oxides and fluorides. VASP gives the levels, and our own scripts find the band edges. Any check in GPAW calls Libxc through a wrapper of our own for LAK and HLE17, and makes some of its PAW files afresh."}, "structure": {"cell": {"a": 14.684, "b": 17.66, "c": 4.166}, "sites": [["La", "4g", 0.2483, 0.1003, 0], ["La", "4g", 0.3191, 0.8492, 0], ["La", "4g", 0.4512, 0.2817, 0], ["Lu", "2a", 0, 0, 0], ["Lu", "2c", 0, 0.5, 0], ["Se", "4g", 0.1039, 0.2458, 0], ["Se", "4g", 0.1248, 0.89, 0], ["Se", "4g", 0.1865, 0.71, 0], ["Se", "4g", 0.187, 0.4772, 0], ["Se", "4g", 0.4091, 0.5774, 0], ["Se", "4g", 0.4767, 0.1046, 0]], "relaxed_in": "r²SCAN+rVV10", "starting_structure": "a measured one from the Crystallography Open Database"}, "values": {"band_gap_in_TASK_in_eV": 1.36, "excess_of_the_least_direct_gap_over_the_band_gap_in_TASK_in_eV": 0}, "notes_on_the_results": {"notes": ["Band gap in TASK, by VASP, on the structure that r²SCAN+rVV10 gave: 1.36 eV, direct, at Γ.", "Band gap in r²SCAN+rVV10 itself, by our DFT code in the ground state: 0.68 eV, direct, at Γ."]}, "run_times": {"this_calculation": ["VASP, TASK ground state and band-edge search (40 atoms, 16 k-points): 2.3 h on 16 vCPUs (AMD EPYC)."]}}